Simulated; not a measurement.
{"film": "amorphous In–Zn oxide (In:Zn = 1:1)", "defect": "an oxygen vacancy", "method": "Plane-wave PAW DFT in VASP 6.6.1, with the potentials In_d, Ga_d_GW, Zn, O and H, at 450 eV, in a periodic amorphous cell of about 72 metal atoms, made self-consistent at the one k-point (¼, ¼, ¼). Each run begins with a rough one in PBEsol, which in a charged cell gives a BRMIX warning, as it starts from neutral atoms. Every run is a single point at a structure that r²SCAN relaxed in our DFT code, in a cell that a learned potential had quenched. A defect's structure is a minimum from a search about one site. It needn't be the lowest there, nor its charge the stable one. The cell has one defect for about 100 O, and a uniform background cancels any charge. Its O are matched to the perfect film's by the least movement, which also names any vacant site, and a distance from the defect is from the nearest of that site and its H. r²SCAN and LAK are meta-GGAs, and HSE06 is a screened hybrid. A shift is a core electron's binding energy, as XPS sees it, less its element's mean in the perfect cell. An initial-state shift has no hole, and is that of the depth of r²SCAN's 1s level, for the metals too. A shift with the hole comes from the cost in total energy of taking an electron from one atom's O 1s, In 3d, Ga 2p or Zn 2p shell and out of the cell, while the valence electrons relax, without spin, and the atoms and the other core electrons are held. That cost less the 1s level's depth is set against its mean over eight O, or two atoms of that metal, drawn at random from the perfect cell, and the difference is added to the initial-state shift. A defect's cell is aligned with the perfect one on the levels of the half of the atoms that lie furthest from the defect. The atoms described are any hydroxyl's O, the nearest metal to any H on metal and, where electrons are trapped, the nearby metal or pair of metals whose spheres gain most s electrons in r²SCAN. Beside an H, those must also match the metals that hold the electrons in our DFT code. If that leaves no O or no metal, the most changed one is added, which is that within 4 Å whose 1s level the defect moves most, up or down. In, Ga and Zn count as bonded to O within 2.65, 2.35 and 2.5 Å, and to H within 2.45, 2.2 and 2.25, and H to O within 1.3.", "film's_making": "The film is modelled by 7 cubic, periodic and stoichiometric cells of 162 atoms, with no surface and no hydrogen of their own. A learned potential cooled each from a melt, at 10 K/ps from 1,900 to 700 K, at no pressure. 5 more of this film's cells were dropped for beginning to crystallise. r²SCAN relaxed the cells to zero pressure, though a cube keeps a shear stress of about 1 GPa, and aged them: it put a vacancy (neutral, and +2) or a proton at each O, or a hydride beside each metal atom, relaxed, undid that and relaxed again, and kept any form that was over 0.04 eV lower with no O–O or metal–metal bond. A wider search can still find lower ones. A sputtered or ALD film isn't made so, and its structure may differ.", "known_errors": "An initial-state shift can have the wrong sign beside a defect: in our first 450 or so defects, r²SCAN's hole added 0.4 to 1.0 eV at a hydroxyl, and took 0.3 to 1.0 eV from a metal with trapped electrons, 0.2 ± 0.1 from a hydride's metal and 0.1 ± 0.2 from an O beside a vacancy. Beside a charged defect that was alone, with no free carriers, the shifts would be roughly 0.2 eV higher for each positive charge and lower for each negative one, which can be 100% of them, and that isn't added. The few drawn atoms leave the zero of the shifts with a hole unsure by about 0.04 eV, or 8% of a shift of 0.5 eV. In five defects' cells, a cutoff of 600 eV or four k-points moved r²SCAN's shifts by at most 0.01 eV, or 2% of their mean size. Between gases, such shifts were within about 5% of those of PySCF with all electrons, though each metal had only two or three gases. No larger cell was tried, and no second code has repeated a film.", "lab_check": "Against hydroxyls' measured O 1s shifts in eight crystalline hydroxides and oxyhydroxides, r²SCAN's were 14% (0.16 eV) off on average, mostly too small, which passes our bar of 25%. LAK's and HSE06's were 12% off. In amorphous InGaZnO₄, ZnGa₂O₄ and ZnAl₂O₄, seven separations of O 1s from a metal's line, less the same in that metal's own oxide, were 92% (0.23 eV) off in r²SCAN, which misses that bar, though the sources themselves scatter by 0.1 to 0.3 eV. The shifts of metal–metal bonds in GaSe and InSe had the right sign and were 33% too small, but are too few for a test. No shift at a vacancy or a hydride was checked.", "series": "XPS shifts: oxygen vacancies in amorphous In–Zn oxide (In:Zn = 1:1)", "cell": {"name": "cell 1, site 76", "atoms_with_no_defect": "In36 Zn36 O90", "side_Å": 12.82, "film's_density_g/cm³": 6.32}, "charge": "+2", "metals_about_the_vacant_site_in_the_perfect_film": "In2Zn2", "atoms_within_4_Å_of_the_defect_or_described_below,_by_their_numbers_in_this_cell,_xyz_in_Å": "the vacant site: 0.00 0.00 0.00; Zn 53: -1.59 1.42 -0.95; In 12: 1.46 1.83 0.79; O 125: -0.11 -2.38 -1.07; O 76: 2.60 0.29 -0.16; In 1: -0.40 -2.42 1.12; O 90: -0.08 2.63 -0.60; O 93: -1.64 -0.91 2.12; O 108: -1.59 0.39 -2.49; O 122: -0.28 2.14 2.07; Zn 67: -0.52 -1.23 -2.76; Zn 65: 2.82 -1.06 1.19; O 105: 1.43 -2.04 2.15; O 148: -2.64 1.99 0.49; O 86: 1.55 -1.00 -2.87; In 30: -2.26 1.16 2.36; O 136: 2.09 0.86 2.78; Zn 39: 3.06 -1.11 -1.60; O 144: -2.34 -3.11 0.53; O 72: 2.33 2.43 -2.05", "atoms": [{"line": "O 1s of atom 90", "is": "the most changed O within 4 Å", "neighbours_(and_how_many_O_each_metal_has)": "Zn at 1.97 Å (3 O), In at 2.12 Å (5 O), In at 2.23 Å (5 O), In at 2.27 Å (6 O)", "from_the_defect_Å": 2.7, "in_the_perfect_film": "Zn at 2.03 Å (4 O), In at 2.09 Å (5 O), In at 2.19 Å (6 O), In at 2.27 Å (6 O)", "moved_from_there_Å": 0.17, "initial-state_shift_in_r²SCAN_eV": 0.47, "of_which_the_change_from_the_perfect_film_eV": 0.47, "shift_with_the_hole_eV": {"r²SCAN": 0.39, "LAK": 0.4, "HSE06": 0.43}}, {"line": "Zn 2p of atom 53", "is": "the most changed metal within 4 Å", "neighbours": "O at 1.85, 1.87 and 1.97 Å; nearest metal Zn at 2.98 Å", "from_the_defect_Å": 2.33, "in_the_perfect_film": "O at 1.90, 1.94, 2.01 and 2.03 Å; nearest metal Zn at 2.73 Å", "moved_from_there_Å": 0.35, "initial-state_shift_in_r²SCAN_eV": 1.09, "of_which_the_change_from_the_perfect_film_eV": 1.02, "shift_with_the_hole_eV": {"r²SCAN": 0.87, "LAK": 0.87, "HSE06": 0.91}}], "other_atoms_within_4_Å": {"columns": "the atom (and its neighbours), its distance from the defect in Å, its initial-state shift in r²SCAN, and the change in that from the perfect film, in eV", "rows": ["In 12 (5 O, was 6 O) 2.47 0.51 0.39", "O 125 (In3Zn) 2.61 0.32 0.22", "O 76 (In2Zn2) 2.62 0.20 0.31", "In 1 (6 O) 2.70 0.33 0.12", "O 93 (In3Zn) 2.83 0.45 0.31", "O 108 (Zn4) 2.98 0.66 0.27", "O 122 (In3Zn) 2.99 0.15 0.33", "Zn 67 (5 O, was 4 O) 3.07 0.18 0.13", "Zn 65 (4 O) 3.24 0.03 -0.08", "O 105 (In2Zn2) 3.28 0.43 0.04", "O 148 (In3Zn) 3.34 0.20 0.26", "O 86 (InZn3) 3.41 0.08 -0.18", "In 30 (5 O) 3.47 -0.03 0.14", "O 136 (InZn3) 3.58 0.11 0.06", "Zn 39 (4 O) 3.63 0.31 0.00", "O 144 (In4) 3.93 0.05 0.00", "O 72 (In3Zn) 3.94 -0.32 0.04"]}, "initial-state_shifts_in_r²SCAN_of_the_cell's_89_O": {"mean_change_from_the_perfect_film_of_the_12_within_4_Å_eV": 0.18, "greatest_eV": {"here": 0.66, "at_the_same_sites_in_the_perfect_film": 0.59}, "number_over_+0.8_eV": {"here": 0, "at_the_same_sites_in_the_perfect_film": 0}}, "rough_addition_to_the_shifts_beside_the_defect_if_it_were_alone,_with_no_background_or_free_carriers,_as_a_point_charge_in_the_film's_calculated_static_permittivity_eV": 0.36, "mean_seconds_for_one_hole_on_16_vCPUs,_with_the_last_two_starting_from_r²SCAN's_orbitals": {"the start in PBEsol": 190, "r²SCAN": 492, "LAK": 396, "HSE06": 1825}, "run_times": ["r²SCAN ground state, with core levels and field gradients, in VASP, 2 runs (161 to 162 atoms): 546 to 607 s each on 16 vCPUs (AMD EPYC, Intel Xeon).", "single points with a core hole in r²SCAN, then LAK, then HSE06, in VASP, 2 runs (161 atoms): 2,308 to 3,502 s each on 16 vCPUs (AMD EPYC, Intel Xeon).", "LAK ground state, with core levels and field gradients, in VASP (161 atoms): 604 s on 16 vCPUs (Intel Xeon).", "HSE06 ground state, with core levels and field gradients, in VASP (161 atoms): 1,767 s on 16 vCPUs (Intel Xeon)."]}